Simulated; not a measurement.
{"formula": "CaMnF6", "space_group": "Fm-3m", "property": "band gap", "method": {"name": "HSE06, without phonons or spin–orbit coupling", "program": "dft", "known_error": "In our tests on 44 magnetic insulators of 3d metals, HSE06 missed the measured gap, mostly an edge of absorption, by 0.7 eV on average, and was usually too wide."}, "notes": ["Whether the gap is direct is judged in the zone of the magnetic cell, which is twice as large as the crystal's primitive cell and folds its bands.", "Excitations within a partly filled d shell can absorb light far below this gap.", "The remaining notes are on the crystal's structure and ground state.", "r²SCAN+U can choose the wrong magnetic order, or give one to a crystal that really has none."], "caution": "The crystal's structure or ground state is in some doubt; see the notes after the results.", "values": {"band_gap_eV": 5.5, "gap_type": "direct", "least_direct_gap_eV": 5.5, "sizes_of_the_largest_moments_within_atomic_spheres_μB": {"Mn": 2.51}}, "structure": {"cell": {"a": 8.097}, "sites": [["Ca", "4a", 0, 0, 0], ["Mn", "4b", 0.5, 0.5, 0.5], ["F", "24e", 0.277, 0, 0]], "relaxed_in": "r²SCAN+U (U = 1.7 eV on Mn)", "starting_structure": "a calculated one from the Alexandria database"}, "ground_state": {"method": "r²SCAN+U", "program": "dft", "energy_above_hull_meV_per_atom": 12, "band_gap_eV": 3.86, "magnetic_order": "antiferromagnetic"}, "notes_on_the_results": {"notes": ["The remaining notes are on the crystal's structure and ground state.", "The crystal lies 12 meV per atom above another structure of this formula, one from the Materials Project in space group R-3."]}, "run_times": {"this_property": ["HSE06 single point with band energies (16 atoms, 32 k-points, bands at 2 k-points, spin-polarised): 48 s on 16 vCPUs (Intel Xeon)."]}}